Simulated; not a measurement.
{"formula": "Ca3PtP2", "space_group": "Pnma", "property": "Bader charges", "method": {"name": "r²SCAN, with Bader's analysis of the density", "program": "our DFT code", "known_error": "In our tests on over 100 crystals, our DFT code's and VASP's mean charges of an element differed by 0.01 e in the median, and by about 0.3 e at most, in perchlorates, where our DFT code's match a calculation with all the electrons."}, "notes": ["Sites are numbered by element in the order of the structure's list, and are given only where an element's atoms differ by 0.05 e or more.", "A Bader charge is not an oxidation state: in a salt it's usually smaller, and in an alloy it also counts how the atoms share the space.", "Our own script averages the atoms' charges, and gives any maximum of the density on a bond between two like atoms of a non-metal or metalloid to those atoms.", "The values leave out spin–orbit coupling."], "caution": "The crystal's structure or ground state is in some doubt; see the notes after the results.", "structure": {"cell": {"a": 11.281, "b": 4.229, "c": 11.428}, "sites": [["Ca", "4c", 0.0573, 0.25, 0.1206], ["Ca", "4c", 0.2082, 0.25, 0.8095], ["Ca", "4c", 0.3783, 0.25, 0.0519], ["Pt", "4c", 0.1265, 0.25, 0.3634], ["P", "4c", 0.3087, 0.25, 0.4894], ["P", "4c", 0.4792, 0.25, 0.811]], "relaxed_in": "r²SCAN", "starting_structure": "a calculated one from the Alexandria database"}, "values": {"mean_charges_e": {"Ca": 1.39, "Pt": -1.11, "P": -1.54}, "charges_of_unlike_sites_e": {"P1": -1.74, "P2": -1.33}, "mean_basin_volumes_Å3": {"Ca": 14.5, "Pt": 26.9, "P": 32.9}}, "ground_state": {"method": "r²SCAN", "program": "our DFT code", "energy_above_hull_meV_per_atom": 56, "magnetic_order": "none"}, "notes_on_the_results": {"notes": ["The remaining notes are on the crystal's structure and ground state.", "In r²SCAN, a gap as narrow as this crystal's is often half the real one, or less."]}, "run_times": {"this_property": ["Our DFT code, r²SCAN single point with Bader charges (24 atoms, 84 k-points): 11 s on 16 vCPUs (AMD EPYC)."]}}